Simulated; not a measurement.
{"formula": "K3Y2USe6", "space_group": "C2/m", "property": "Bader charges", "method": {"name": "r²SCAN+rVV10, with Bader's analysis of the density", "program": "our DFT code", "known_error": "In our tests on over 100 crystals, our DFT code's and VASP's mean charges of an element differed by 0.01 e in the median, and by about 0.3 e at most, in perchlorates, where our DFT code's match a calculation with all the electrons."}, "notes": ["A Bader charge is not an oxidation state: in a salt it's usually smaller, and in an alloy it also counts how the atoms share the space.", "Our own script averages the atoms' charges, and gives any maximum of the density on a bond between two like atoms of a non-metal or metalloid to those atoms.", "The values leave out spin–orbit coupling.", "The remaining notes are on the crystal's structure and ground state.", "A partly filled 5f shell has several states in r²SCAN, and a calculation can end in one that is up to 0.1 eV per atom above the lowest, with another gap and another ranking of the magnetic orders.", "The ground state's moments on uranium are the spins alone, without the orbital moments that spin–orbit coupling brings. The real moments on uranium, and their order, may be quite different, or they may vanish.", "r²SCAN puts the filled 5f levels of uranium too high and the empty ones too low, so the real gap may be much wider than r²SCAN's.", "The ground state's two gaps alone don't show whether spin–orbit coupling has inverted the bands.", "With spin–orbit coupling a gap in r²SCAN+rVV10 is usually too narrow, unless the bands are inverted, so it needn't be nearer the real one than the gap without.", "r²SCAN+rVV10 can choose the wrong magnetic order, or give one to a crystal that really has none."], "caution": "The crystal's structure or ground state is in some doubt; see the notes after the results.", "structure": {"cell": {"a": 7.319, "b": 12.677, "c": 7.945, "beta": 107.89}, "sites": [["K", "2a", 0, 0, 0], ["K", "4g", 0, 0.3346, 0], ["Y", "4h", 0, 0.1668, 0.5], ["U", "2d", 0, 0.5, 0.5], ["Se", "4i", 0.2294, 0, 0.7097], ["Se", "8j", 0.2403, 0.3298, 0.71]], "relaxed_in": "r²SCAN+rVV10", "starting_structure": "a calculated one from the Alexandria database"}, "values": {"mean_charges_e": {"K": 0.8, "Y": 1.97, "U": 1.85, "Se": -1.36}, "mean_basin_volumes_Å3": {"K": 21.3, "Y": 15.5, "U": 22.6, "Se": 38.9}}, "ground_state": {"method": "r²SCAN+rVV10", "program": "our DFT code", "energy_above_hull_meV_per_atom": 4, "magnetic_order": "ferromagnetic", "kind_of_order_is_decided_in_this_method": false}, "notes_on_the_results": {"notes": ["The remaining notes are on the crystal's structure and ground state.", "The magnetic order is undecided, since the lowest states are too close to rank with confidence.", "The gap depends on the order: in r²SCAN+rVV10 and on the same k-points, another state, with opposed spins and no net moment, has a gap that is 0.10 eV wider."]}, "run_times": {"this_property": ["Our DFT code, r²SCAN+rVV10 single point with Bader charges (12 atoms, 192 k-points, spin-polarised): 98 s on 16 vCPUs (Intel Xeon)."]}}